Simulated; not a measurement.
{"formula": "AgNbS4", "space_group": "P1", "property": "effective masses", "method": {"name": "r²SCAN without spin–orbit coupling or phonons, as the bare bands' conductivity masses, averaged over each edge's carriers at 300 K", "program": "The DFT code and BoltzTraP2 26.3.1", "known_error": "In our tests against HSE06 with spin–orbit coupling, r²SCAN's mean masses were 8% off for the electrons of 12 semiconductors and 13% off for the holes of nine, which were mostly too light."}, "notes": ["A carrier's mass is the harmonic mean over directions.", "The distance to the next band is the least at one k-point, among the states within 0.1 eV of the edge.", "Coordinates of k are in the reciprocal axes of the conventional cell.", "The remaining notes are on the crystal's structure and ground state.", "r²SCAN puts Cu's and Ag's filled d levels too high, so such a compound's gap is typically 0.6 to 1.1 eV too narrow, and can close."], "caution": "Some of these results are doubtful; see the notes after them.", "structure": {"cell": {"a": 6.324, "b": 7.173, "c": 7.199, "alpha": 118.23, "beta": 96.92, "gamma": 97.14}, "sites": [["Ag", "1a", 0, 0, 0], ["Ag", "1a", 0.0369, 0.4321, 0.5936], ["Nb", "1a", 0.1982, 0.7359, 0.3118], ["Nb", "1a", 0.7445, 0.7332, 0.3103], ["S", "1a", 0.0212, 0.0507, 0.3675], ["S", "1a", 0.0181, 0.787, 0.625], ["S", "1a", 0.3988, 0.5151, 0.0171], ["S", "1a", 0.4566, 0.8335, 0.1013], ["S", "1a", 0.4838, 0.63, 0.5108], ["S", "1a", 0.5439, 0.9539, 0.6115], ["S", "1a", 0.9048, 0.3979, 0.1443], ["S", "1a", 0.9015, 0.5619, 0.9726]], "relaxed_in": "r²SCAN", "starting_structure": "a calculated one from the Alexandria database"}, "values": {"electron_mass_mₑ": 2.2, "electron_masses_by_direction_mₑ": {"at 16° from [10−1]": 1.5, "at 6° from [1−11]": 2.3, "at 18° from [111]": 3.5}, "electron_density_of_states_mass_mₑ": 6.1, "effective_density_of_conduction_states_at_300_K_per_cm3": 3.8e+20, "conduction_bottom_at": "near k = (0.48, 0.27, −0.32)", "distance_to_the_next_conduction_band_eV": 0.07, "hole_mass_mₑ": 1.5, "hole_masses_by_direction_mₑ": {"at 16° from a": 0.8, "at 17° from [111]": 1.8, "at 3° from [01−1]": 4.7}, "hole_density_of_states_mass_mₑ": 2.8, "effective_density_of_valence_states_at_300_K_per_cm3": 1.2e+20, "valence_top_at": "near k = (0.48, −0.12, 0.13)", "distance_to_the_next_valence_band_eV": 0.11}, "ground_state": {"method": "r²SCAN", "program": "dft", "energy_above_hull_meV_per_atom": 71, "magnetic_order": "none"}, "notes_on_the_results": {"notes": ["HSE06 puts the conduction bottom at zone-boundary point k = (0.5, −0.5, 0), so the electrons' masses may differ from these.", "The remaining notes are on the crystal's structure and ground state.", "The crystal's relaxation moved far from the starting structure."]}, "run_times": {"this_property": ["r²SCAN single point with band energies, 5 runs (12 atoms, 36 k-points): from 12 s (bands at 106 k-points) to 38 s (bands at 320 k-points) on 16 vCPUs (AMD EPYC), summing to 1.7 min.", "r²SCAN single point with band energies (12 atoms, 36 k-points, bands at 2 k-points): 11 s on 4 vCPUs (AMD EPYC).", "BoltzTraP2, band interpolation and Boltzmann transport (12 atoms, 5 bands, 607 irreducible k-points): 9 s on 4 vCPUs (AMD EPYC).", "Together these used 28 vCPU-minutes."]}}